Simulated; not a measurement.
{"formula": "K3Sr2OsO6", "space_group": "C2/m", "property": "band gap", "method": {"name": "HSE06, without phonons or spin–orbit coupling", "program": "dft", "known_error": "In our one test on a magnet of a 4d or 5d metal HSE06's gap was about 2 eV wider than the measured one, and in 44 magnetic insulators of 3d metals it missed by 0.7 eV on average."}, "notes": ["Whether the gap is direct is judged in the zone of the magnetic cell, which is twice as large as the crystal's primitive cell and folds its bands.", "Excitations within a partly filled d shell can absorb light far below this gap.", "Spin–orbit coupling, which is left out, may change this gap.", "The remaining notes are on the crystal's structure and ground state.", "The magnetic orders were compared without spin–orbit coupling, which is strong on Os, and can change which is lowest.", "r²SCAN can choose the wrong magnetic order, or give one to a crystal that really has none."], "values": {"band_gap_eV": 2.95, "gap_type": "indirect, but nearly direct", "least_direct_gap_eV": 2.97, "band_gap_with_spin_orbit_eV": null}, "structure": {"cell": {"a": 6.058, "b": 10.489, "c": 6.421, "beta": 108.48}, "sites": [["K", "2a", 0, 0, 0], ["K", "4g", 0, 0.337, 0], ["Sr", "4h", 0, 0.1669, 0.5], ["Os", "2d", 0, 0.5, 0.5], ["O", "4i", 0.2878, 0, 0.687], ["O", "8j", 0.2004, 0.3626, 0.6888]], "relaxed_in": "r²SCAN", "starting_structure": "a calculated one from the Alexandria database"}, "ground_state": {"method": "r²SCAN", "program": "dft", "energy_above_hull_meV_per_atom": 11, "band_gap_eV": 1.68, "band_gap_with_spin_orbit_eV": 1.44, "magnetic_order": "antiferromagnetic"}, "notes_on_the_results": {"notes": ["HSE06 with spin–orbit coupling isn't set up here for magnets. The change that the coupling makes in r²SCAN would leave a gap of 2.70 eV, but what it does to this partly filled shell there needn't hold in HSE06."]}, "run_times": {"this_property": ["HSE06 single point with band energies (24 atoms, 24 k-points, bands at 5 k-points, spin-polarised): 2.0 min on 16 vCPUs (Intel Xeon)."]}}